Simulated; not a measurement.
{"step": "cyclo[CH(SiCl3)CHCHCHCH]* → cyclo[CH(SiCl2)CHCHCHCH]* + Cl*", "face": "NbSi₂(10-12)", "about": "Part of a network of reactions for the thermal atomic layer deposition of NbSi2 on itself. The slab was cut from the crystal at rev-vdW-DF2's lattice (a = 4.810, c = 6.607 Å), and is 7.6 Å thick, with its lowest 52% of atoms held and Si outermost. In rev-vdW-DF2 it had the lowest surface energy, by only 1 to 3%, of 24 endings of 6 low-index faces that aren't polar, each in its smallest cell, at chemical potentials midway between those of the film's equilibria with its two neighbouring solids. In rev-vdW-DF2's tests of this slab with Cl, CO and an adatom, a finer k-mesh than the energies' moved an energy of adsorption by up to 0.006 eV (0.5%), a wider cell (where the site was the same) by 0.01 eV (1.0%), and more held layers by 0.03 eV (2.5%), where the percentages are of those energies' mean size.", "method": "Plane-wave PAW DFT in our DFT code. rev-vdW-DF2 made the structures and vibrations, from starts that learned potentials proposed, and r²SCAN+rVV10, optB88-vdW and RPBE are single points on those structures. optB88-vdW is close kin to rev-vdW-DF2, so their agreement shows little, and RPBE has no dispersion, so it binds large fragments too weakly. A star marks what is adsorbed. Each fragment is alone in its cell on a clean face, where a film that grows is crowded and rough. Energies are electronic, with no zero-point energy unless they say so. The slab is Nb27Si60, with its lowest 45 atoms held, in a cell of 1.53 nm² by 25 Å, with a dipole correction. Its k-mesh is 2×2 shifted for structures and 3×3 shifted for energies, which are extrapolated from a Gaussian smearing of 0.2 eV. Each energy had a search for lower electronic states. rev-vdW-DF2's also tested for a magnet, and the other methods have spin only where it found one. Wavenumbers are with the slab held still, so by the reduced mass the stretch of a bond to one of its atoms is too low, by up to about half where that atom is much the lighter. Reactants and products are each at their lowest found, and apart, from runs that aren't among those timed here. For a metal complex that any cycle doses, a whole silane, H2, O2, O3 and N2O, that is only among the forms in which it lands from the gas. Free molecules and solids were relaxed in rev-vdW-DF2 too, in cells and meshes of their own, and each method has one cutoff for them and the slab. Atoms count as bonded within 1.22 times the sum of their covalent radii plus 0.1 Å, and hollows of different stacking aren't told apart.", "search": "The learned potential PET-MAD began 18 scans and 40 guesses with the bonds half made, and refined the lowest, which it also tried at 24 other places. Another learned potential climbed from 32 copies of the lowest tops. DFT tried 4 of the lowest paths, and a lower one may exist. Moves between sites and conformers are taken to be faster than the step. One calculator jumped between all these structures, which is the likely cause of any warning on its trajectory's energy.", "known_errors": ["Against 15 barriers of small molecules on Ru, Rh, Ir and NiAl, derived from measurements (three are those of functionals that match molecular beams, one of them RPBE), the mean absolute error was 0.41 eV (46% of the mean size) in rev-vdW-DF2, 0.50 (55%) in r²SCAN+rVV10, 0.35 (39%) in optB88-vdW and 0.16 (18%) in RPBE. On average rev-vdW-DF2 put the 7 from the gas 0.56 eV (77%) too low, the 5 splittings on the surface 0.29 eV (31%) too low and the 3 recombinations 0.28 eV (22%) too high. In rev-vdW-DF2, 29 differences between them of over 0.2 eV (0.87 on average) were 58% off, and 86% had the right sign. So rev-vdW-DF2 missed our pass mark (0.2 eV and 25%, with differences under 50% off and 85% right in sign). RPBE met it. Trends between faces are barely tested. No measured case had a halogen, a precursor or a large ligand, or was on Mo or a silicide.", "A random 162 steps were searched again on PET-MAD alone, about three times as hard and from another seed. In rev-vdW-DF2 its top was over 0.1 eV lower (about 14% of a typical barrier) in 24, and that much higher in 11. Only 10 of the lower ones were converged saddles that lead to the products, and those were at most 0.5 eV lower.", "As a test of the program alone, VASP made r²SCAN+rVV10 single points on the same structures for 1099 steps of smaller fragments without spin. Its barriers differed from our DFT code's by a mean 0.004 eV (0.6% of their mean size), and by at most 0.03."], "outcome": "The top is a saddle that was converged on DFT's forces, with a negative curvature along its mode. DFT relaxations from its two sides gave the structures before and after it. Those could stop at 0.05 eV/Å, so either may be a shelf and no true minimum.", "top_above_the_reactants_eV": {"rev-vdW-DF2": 1.36, "r²SCAN+rVV10": 1.35, "optB88-vdW": 1.33, "RPBE": 1.67, "range": "0.34 eV, 24% of their mean size (0.03 eV without RPBE)"}, "top_above_the_free_molecule_eV": {"rev-vdW-DF2": -0.03, "r²SCAN+rVV10": -0.21, "optB88-vdW": -0.05, "RPBE": 1.64, "range": "1.85 eV, 383% of their mean size (0.18 eV without RPBE)", "signs": "differ, but only by RPBE's"}, "reaction_energy_eV": {"rev-vdW-DF2": -0.95, "r²SCAN+rVV10": -0.85, "optB88-vdW": -0.82, "RPBE": -0.19, "range": "0.76 eV, 108% of their mean size (0.13 eV without RPBE)", "signs": "agree"}, "rates": {"about": "By transition-state theory, at kT/h over the highest in free energy of the top and the two sides, with no tunnelling, diffusion or count of equivalent paths. Where two fragments meet, a constant is per site, and is to be multiplied by both coverages. The adsorbate's atoms vibrate harmonically on a rigid slab, with imaginary modes and those under 50 cm⁻¹ raised to that, which understates the entropy of what is loosely bound.", "°C": [200, 300, 400], "forward": {"rev-vdW-DF2_zero_point_change_to_the_top_eV": -0.06, "rev-vdW-DF2_prefactor_over_the_top_at_300_°C_per_s": "1.1e+13", "log10_rate_constant_per_s": {"rev-vdW-DF2": [-0.8, 1.7, 3.4], "r²SCAN+rVV10": [-0.7, 1.8, 3.5], "optB88-vdW": [-0.5, 1.9, 3.6], "RPBE": [-4.1, -1.0, 1.1], "range": [3.6, 2.9, 2.5], "range_without_RPBE": [0.3, 0.2, 0.2]}}, "backward": {"rev-vdW-DF2_zero_point_change_to_the_top_eV": -0.04, "rev-vdW-DF2_prefactor_over_the_top_at_300_°C_per_s": "4.0e+13", "log10_rate_constant_per_s": {"rev-vdW-DF2": [-10.6, -6.3, -3.4], "r²SCAN+rVV10": [-9.4, -5.4, -2.5], "optB88-vdW": [-8.8, -4.9, -2.1], "RPBE": [-5.8, -2.4, 0.0], "range": [4.8, 3.9, 3.4], "range_without_RPBE": [1.8, 1.4, 1.3]}}, "from_the_gas": {"about": "Of an ideal gas that is trapped at every collision, and then either leaves or takes this step, on 15 sites a nm².", "collisions_per_site_and_s_at_10_Pa": [5700.0, 5200.0, 4800.0], "log10_chance_per_collision": {"rev-vdW-DF2": [-5.8, -5.8, -5.7], "r²SCAN+rVV10": [-3.8, -4.2, -4.4], "optB88-vdW": [-5.6, -5.6, -5.6], "RPBE": [-23.6, -20.5, -18.2], "range": [19.8, 16.3, 13.8], "range_without_RPBE": [2.0, 1.6, 1.3]}}}, "in_rev-vdW-DF2": {"apart": {"cyclo[CH(SiCl3)CHCHCHCH]*": "C to 1 Si (×2); C to 1 Nb (×2)", "Cl*": "Cl to 1 Nb and 1 Si", "cyclo[CH(SiCl2)CHCHCHCH]*": "Si to 2 Nb and 1 Si; Cl to 1 Nb; C to 1 Si (×2); C to 1 Nb (×2)"}, "along_the_path": {"before": {"eV_against_the_top_on_the_structures_mesh": -1.36, "parting_Si2–Cl3_Å": 2.05, "bonded": "C to 1 Si (×2); C to 1 Nb (×2)"}, "top": {"eV_against_the_top_on_the_structures_mesh": 0.0, "parting_Si2–Cl3_Å": 3.12, "bonded": "Cl to 1 Nb and 1 Si; C to 1 Si (×2); C to 1 Nb (×2)"}, "after": {"eV_against_the_top_on_the_structures_mesh": -0.34, "parting_Si2–Cl3_Å": 4.74, "bonded": "Cl to 1 Nb and 1 Si; C to 1 Si (×2); C to 1 Nb (×2)"}}, "at_the_top": {"bonds_to_the_slab_Å": {"Cl3–Si(s)": [2.52], "Cl3–Nb(s)": [2.57], "C7–Si(s)": [1.97], "C9–Nb(s)": [2.66], "C11–Nb(s)": [2.56], "C13–Si(s)": [1.95]}, "own_bonds_Å": {"Cl1–Si2": 2.1, "Si2–Cl4": 2.09, "Si2–C5": 1.9, "C5–C7": 1.56, "C7–C9": 1.5, "C9–C11": 1.38, "C5–C13": 1.55, "C11–C13": 1.5}, "bader_charge_e": -1.85, "bader_charges_e": {"Cl1": -0.73, "Si2": 2.0, "Cl3": -0.6, "Cl4": -0.72, "C5": -0.62, "C7": -0.54, "C9": -0.14, "C11": -0.15, "C13": -0.56}, "work_function_eV": {"clean": 4.98, "with_it": 5.01}, "d_band_centre_of_the_bonded_atoms_when_clean_eV": 0.64, "moment_of_the_cell_μB": 0.69, "largest_move_of_a_slab_atom_Å": 0.78, "wavenumbers_cm-1": "107i 22 36 41 79 87 111 121 150 171 214 232 257 297 365 420 501 511 602 675 707 730 754 834 870 877 948 978 998 1035 1072 1141 1173 1204 1213 1299 1470 2744 2912 2964 3085 3113", "structure_Å": "Cl1 0.00 0.00 3.20; Si2 -1.09 1.79 3.34; Cl3 -3.69 1.34 1.68; Cl4 -0.52 2.77 5.10; C5 -0.48 2.82 1.86; H6 -0.77 2.10 1.06; C7 1.01 3.22 1.69; H8 1.72 2.74 2.38; C9 1.00 4.72 1.75; H10 1.91 5.31 1.91; C11 -0.28 5.22 1.76; H12 -0.54 6.26 1.95; C13 -1.31 4.13 1.73; H14 -2.10 4.26 2.49; Nb(s) -2.99 1.67 -0.77; Si(s) -5.31 0.47 -0.04; Si(s) 1.51 2.89 -0.18; Nb(s) 0.28 5.34 -0.73; Si(s) -2.16 4.05 -0.02"}}, "notes": ["cyclo[CH(SiCl3)CHCHCHCH]* is taken as it lands from the gas, with no full bond from its Si to the slab. A form with one may be much lower, and may be the one in which it lands on another face.", "The top's structure and vibrations were found without spin. Its single point has spin, which lowers it by 0.03 eV in rev-vdW-DF2."], "doubts": ["Some of these results are doubtful; see the notes after them."], "notes_on_the_results": {"doubts": ["The top moves distant atoms of the slab by up to 0.78 Å, so its energy may include a change of the face itself."]}, "run_times": ["a search for a fragment's poses with the learned potential PET-MAD (101 atoms): 733 s on 16 vCPUs (AMD EPYC).", "a search for a step's saddles with the learned potential PET-MAD (101 atoms): 1,249 s on 16 vCPUs (Intel Xeon).", "rev-vdW-DF2 search for a saddle and its ends in our DFT code, with the learned potential PET-MAD choosing the steps, 2 runs (101 atoms): 445 to 2,026 s each on 16 vCPUs (AMD EPYC, Intel Xeon).", "rev-vdW-DF2 relaxation of a slab in our DFT code (87 atoms): 33 s on 16 vCPUs (AMD EPYC).", "rev-vdW-DF2 single point on a slab in our DFT code, with a search for lower electronic states, 3 runs (87 to 101 atoms): 16 to 328 s each on 16 vCPUs (AMD EPYC).", "r²SCAN+rVV10 single point on a slab in our DFT code, with a search for lower electronic states (87 atoms): 89 s on 16 vCPUs (AMD EPYC).", "optB88-vdW single point on a slab in our DFT code, with a search for lower electronic states (87 atoms): 48 s on 16 vCPUs (AMD EPYC).", "RPBE single point on a slab in our DFT code, with a search for lower electronic states (87 atoms): 24 s on 16 vCPUs (AMD EPYC).", "searches for saddles and their ends with a learned potential, and not DFT (101 atoms): 13 s on one shared H100.", "r²SCAN+rVV10 single point on a slab in our DFT code, with a search for lower electronic states (101 atoms): 270 s on 32 vCPUs (AMD EPYC).", "optB88-vdW single point on a slab in our DFT code, with a search for lower electronic states (101 atoms): 159 s on 32 vCPUs (AMD EPYC).", "RPBE single point on a slab in our DFT code, with a search for lower electronic states (101 atoms): 92 s on 32 vCPUs (AMD EPYC).", "rev-vdW-DF2 force constants of an adsorbate by finite differences in our DFT code, 3 runs (101 atoms): 304 to 594 s each on 16 vCPUs (AMD EPYC)."]}